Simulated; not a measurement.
{"formula": "Y3Ru2", "space_group": "P6_3/m", "property": "Bader charges", "method": {"name": "r²SCAN, with Bader's analysis of the density", "program": "our DFT code", "known_error": "In our tests on over 100 crystals, our DFT code's and VASP's mean charges of an element differed by 0.01 e in the median, and by about 0.3 e at most, in perchlorates, where our DFT code's match a calculation with all the electrons."}, "notes": ["Sites are numbered by element in the order of the structure's list, and are given only where an element's atoms differ by 0.05 e or more.", "A Bader charge is not an oxidation state: in a salt it's usually smaller, and in an alloy it also counts how the atoms share the space.", "Our own script averages the atoms' charges, and gives any maximum of the density on a bond between two like atoms of a non-metal or metalloid to those atoms.", "Electrons between the atoms, as in an electride, count as an atom's unless the density has a maximum there."], "values": {"mean_charges_e": {"Y": 1.42, "Ru": -2.14}, "charges_of_unlike_sites_e": {"Ru1": -1.48, "Ru2": -2.8}, "mean_basin_volumes_Å3": {"Y": 17.9, "Ru": 32.5}}, "structure": {"cell": {"a": 7.7, "c": 4.62}, "sites": [["Y", "6h", 0.3838, 0.0818, 0.25], ["Ru", "2b", 0, 0, 0], ["Ru", "2c", "1/3", "2/3", 0.25]], "relaxed_in": "r²SCAN", "starting_structure": "a calculated one from the Alexandria database"}, "ground_state": {"method": "r²SCAN", "program": "our DFT code", "energy_above_hull_meV_per_atom": 79, "magnetic_order": "none"}, "notes_on_the_results": {"notes": ["The remaining notes are on the crystal's structure and ground state.", "The crystal lies 79 meV per atom above another structure of this formula, one built by analogy with a form of Ru₂Al₃, in space group I4/mmm."]}, "run_times": {"this_property": ["Our DFT code, r²SCAN single point with Bader charges (10 atoms, 539 k-points): 40 s on 4 vCPUs (Intel Xeon)."]}}